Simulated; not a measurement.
{"material": "GaN with Gd on 16.7% of the cation sites, as a (0001) film at +3% biaxial strain", "series": ["GaN with 8 X on cation sites, in a cell of 48 formula units, as a film at +3% strain: the element X changes", "GaN with n Gd on cation sites, in a cell of 48 formula units, as a film at +3% strain: the number n changes", "GaN with 8 Gd on cation sites, in a cell of 48 formula units, as a film: the strain changes"], "method": "Plane-wave PAW DFT in our DFT code, with static nuclei, in a neutral periodic cell of 48 formula units, Ga40Gd8N48. Structures were searched with the learned potential PET-MAD, which also proposed the steps, and relaxed on r²SCAN+rVV10's forces at the k-point (¼, ¼, ¼). Values in r²SCAN, PBEsol and LDA are each relaxed again in that functional, on its own lattice, and HSE06's are single points on the r²SCAN+rVV10 structures. Energies, gaps and charges are taken on four k-points that include Γ, after a search for lower electronic states, which also tries spin in the main method, and in the others if the gap is narrow. A gap is between the last filled and the first empty level there, a defect's included. The smooth cutoff is centred at 570 eV, or 510 eV in HSE06. The film is a bulk cell with no surfaces, whose plane is held at this strain from the same composition's stress-free wurtzite phase (positive is tensile). Its height is free. The cations are in one fixed quasi-random arrangement. The 4f shell of Gd is held in the core. VASP 6.6.1 repeated the r²SCAN+rVV10 points at (¼, ¼, ¼) and 600 eV. Coordinations are Hoppe's effective ones, with their weighted bond lengths. The layered structure is the wurtzite's own cell, relaxed with each column's mean buckling held at zero, so it needn't be a minimum. Two cells' levels are lined up by the mean electrostatic potential at their N atoms. There is no vibrational, surface or interface energy.", "known_errors": ["The checks against measurements give mean differences, for r²SCAN+rVV10 unless another method is named. Our marks were set beforehand. A value's is in brackets, and changes between compositions or stresses have to be within 50% of their size, with 80% going the right way.", "The lattice constant a, against AlScN and GaScN films: 0.8% off on 13 values (mark 1%); the changes are 31% off; 9 of 9 go the right way. This met our marks.", "The ratio c/a, against AlScN, AlBN, GaScN and ZnMgO films: 0.9% off on 20 values (mark 1.5%); the changes are 33% off; 12 of 12 go the right way. This met our marks.", "The HSE06 gap, against AlScN, AlBN, AlYN and ZnMgO films: 12% off on 13 values (mark 10%); the changes are 39% off; 7 of 8 go the right way. This missed our marks.", "The dopant's share past which rock salt is lower than wurtzite, against where it first appears in films: 33% off on 4 values (mark 25%). This missed our marks. It's 49% against 35 to 40% in AlScN, 37% against 58% in ZnMgO, and 19% against 30% in AlCrN.", "Other dopants weren't checked, nor the effects of vacancies or strain.", "VASP's r²SCAN+rVV10 differs by 1% on 7 energies (of 339 meV per formula unit on average).", "In undoped crystals, on 33 energies (of 350 meV per formula unit on average), the differences from the RPA are 3% for r²SCAN+rVV10, 5% for r²SCAN, 9% for PBEsol, 6% for LDA and 4% for HSE06.", "A doped cell's stress-free phases are searched twice, the second time harder. So a lower form may remain.", "Another quasi-random arrangement of the dopants changed 36 energies between phases by 5% on average, and 27 meV per formula unit at most."], "energy_over_the_wurtzite_phase_meV_per_formula_unit": {"layered hexagonal (held flat)": {"r²SCAN+rVV10": 337.6, "r²SCAN": 340.2, "PBEsol": 312.7, "LDA": 326.2, "HSE06": 347.1, "r²SCAN+rVV10 in VASP": 338.6, "methods_agree_on_the_sign": "yes"}}, "lowest_of_these": {"r²SCAN+rVV10": "wurtzite", "r²SCAN": "wurtzite", "PBEsol": "wurtzite", "LDA": "wurtzite", "HSE06": "wurtzite", "r²SCAN+rVV10 in VASP": "wurtzite"}, "changes": {"from": "GaN with Gd on 16.7% of the cation sites, as a (0001) film at 0% biaxial strain", "the layered hexagonal (held flat) phase's energy over the wurtzite phase's, in meV per formula unit": {"r²SCAN+rVV10": -121.7, "r²SCAN": -110.0, "PBEsol": -119.6, "LDA": -129.2, "HSE06": -111.4, "r²SCAN+rVV10 in VASP": -124.4, "methods_agree_on_the_sign": "yes"}, "the wurtzite phase's gap, in eV": {"r²SCAN+rVV10": -0.38, "r²SCAN": -0.38, "PBEsol": -0.34, "LDA": -0.33, "HSE06": -0.44, "methods_agree_on_the_sign": "yes"}, "the wurtzite phase's last filled and first empty levels, in eV": {"HSE06": [0.21, -0.22]}}, "phases": {"wurtzite": {"search": "PET-MAD relaxed 17 starts, of which 17 kept this phase, and r²SCAN+rVV10 refined 1.", "r²SCAN+rVV10": {"a_A": 3.389, "c_A": 5.147, "c_over_a": 1.519, "mean_u": 0.3919, "least_and_most_buckling_of_a_column_A": [0.18, 0.65], "volume_per_cation_site_A3": 25.59, "by_element": {"Ga": {"coordination": 3.9, "bond_A": 1.985, "bader_charge_e": 1.62}, "Gd": {"coordination": 4.1, "bond_A": 2.28, "bader_charge_e": 1.93}, "N": {"coordination": 3.7, "bond_A": 2.005, "bader_charge_e": -1.67}}, "mean_stress_in_the_plane_GPa": 9.0}, "r²SCAN": {"a_A": 3.397, "c_A": 5.163}, "PBEsol": {"a_A": 3.392, "c_A": 5.147}, "LDA": {"a_A": 3.36, "c_A": 5.099}, "gap_eV": {"r²SCAN+rVV10": 1.84, "r²SCAN": 1.84, "PBEsol": 1.43, "LDA": 1.62, "HSE06": 2.65}}, "layered hexagonal (held flat)": {"r²SCAN+rVV10": {"a_A": 3.389, "c_A": 4.883, "c_over_a": 1.441, "mean_u": 0.5, "least_and_most_buckling_of_a_column_A": [0.0, 0.0], "volume_per_cation_site_A3": 24.28, "by_element": {"Ga": {"coordination": 3.4, "bond_A": 1.932, "bader_charge_e": 1.66}, "Gd": {"coordination": 4.5, "bond_A": 2.256, "bader_charge_e": 1.91}, "N": {"coordination": 3.1, "bond_A": 1.951, "bader_charge_e": -1.7}}, "mean_stress_in_the_plane_GPa": -3.4}, "r²SCAN": {"a_A": 3.397, "c_A": 4.923}, "PBEsol": {"a_A": 3.392, "c_A": 4.869}, "LDA": {"a_A": 3.36, "c_A": 4.816}, "gap_eV": {"r²SCAN+rVV10": 1.61, "r²SCAN": 1.59, "PBEsol": 1.18, "LDA": 1.4, "HSE06": 2.37}, "last_filled_and_first_empty_levels'_shifts_from_the_wurtzite_phase_eV": {"HSE06": [0.43, 0.15]}}}, "r²SCAN+rVV10_structure_of_the_wurtzite_phase": {"cell_A": [[10.167, 0.0, 0.0], [0.0, 11.739, 0.0], [0.0, 0.0, 10.294]], "fractional_positions": {"Ga": "0.0029 0.0008 0.0009; 0.1623 0.2466 0.9989; 0.9973 0.1616 0.2506; 0.1599 0.4073 0.2478; 0.9920 0.0002 0.5019; 0.1549 0.2502 0.5014; 0.9969 0.1667 0.7503; 0.1617 0.4097 0.7535; 0.0107 0.5053 0.9980; 0.1567 0.7567 0.0017; 0.0046 0.6755 0.2527; 0.1535 0.9238 0.2492; 0.9930 0.4982 0.5074; 0.1527 0.7580 0.5037; 0.9956 0.6687 0.7499; 0.1571 0.9227 0.7542; 0.3267 0.9994 0.0055; 0.4989 0.2517 0.0057; 0.3284 0.1750 0.2468; 0.5064 0.3996 0.2544; 0.5065 0.2421 0.4970; 0.3290 0.1576 0.7539; 0.3301 0.4885 0.0144; 0.4953 0.7541 0.9985; 0.5077 0.9265 0.2537; 0.5125 0.7547 0.5089; 0.4971 0.9190 0.7498; 0.8341 0.2500 0.9963; 0.6709 0.1587 0.2550; 0.6762 0.9970 0.5058; 0.8337 0.2501 0.5058; 0.6692 0.1654 0.7458; 0.8412 0.4207 0.7573; 0.6613 0.4979 0.9999; 0.8478 0.7515 0.0000; 0.8399 0.9206 0.2549; 0.6793 0.5008 0.5109; 0.8350 0.7493 0.5060; 0.6787 0.6737 0.7564; 0.8438 0.9140 0.7488", "Gd": "0.3312 0.0037 0.4837; 0.5064 0.4035 0.7415; 0.3254 0.6737 0.2341; 0.3266 0.4905 0.4756; 0.3272 0.6715 0.7454; 0.6687 0.0012 0.9850; 0.8435 0.4125 0.2401; 0.6696 0.6734 0.2408", "N": "0.9974 0.0049 0.1910; 0.1576 0.2460 0.1887; 0.9946 0.1629 0.4433; 0.1308 0.4035 0.4351; 0.9974 0.0056 0.6922; 0.1625 0.2448 0.6943; 0.9978 0.1652 0.9406; 0.1664 0.4114 0.9457; 0.0280 0.5183 0.1846; 0.1459 0.7704 0.1877; 0.9970 0.6633 0.4448; 0.1401 0.9129 0.4369; 0.0031 0.5009 0.6991; 0.1400 0.7656 0.6922; 0.0038 0.6657 0.9391; 0.1646 0.9202 0.9459; 0.3298 0.0061 0.2047; 0.5037 0.2387 0.1955; 0.3285 0.1956 0.4344; 0.5288 0.4043 0.4522; 0.3256 0.9951 0.7032; 0.4969 0.2162 0.6832; 0.3316 0.1659 0.9469; 0.4933 0.4156 0.9591; 0.3345 0.4723 0.2125; 0.4984 0.7778 0.1832; 0.3321 0.6886 0.4673; 0.5245 0.9115 0.4435; 0.3159 0.4866 0.6925; 0.5232 0.7603 0.6978; 0.3273 0.6601 0.9768; 0.4761 0.9103 0.9376; 0.6727 0.9994 0.2044; 0.8326 0.2270 0.1854; 0.6729 0.1612 0.4467; 0.8337 0.4152 0.4597; 0.6736 0.9985 0.7045; 0.8333 0.2529 0.6966; 0.6645 0.1912 0.9333; 0.8392 0.4198 0.9537; 0.6492 0.4884 0.1865; 0.8555 0.7637 0.1883; 0.6711 0.6640 0.4601; 0.8346 0.9137 0.4473; 0.6894 0.5126 0.7022; 0.8378 0.7526 0.6956; 0.6694 0.6696 0.9531; 0.8576 0.9072 0.9364"}}, "run_times": ["one phase's search with PET-MAD, and its r²SCAN+rVV10 relaxations in our DFT code (96 atoms): 172 s on 4 vCPUs (AMD EPYC).", "one phase's search with PET-MAD, and its r²SCAN+rVV10 relaxations in our DFT code (96 atoms): 136 s on 8 vCPUs (AMD EPYC).", "one phase's r²SCAN+rVV10 relaxations in our DFT code as a clamped film, with starts and steps from PET-MAD (96 atoms): 172 s on 8 vCPUs (Intel Xeon).", "one route's r²SCAN+rVV10 relaxations and elastic bands in our DFT code, with starts and steps from PET-MAD (96 atoms): 1,725 s on 8 vCPUs (Intel Xeon).", "r²SCAN+rVV10 single points in our DFT code, with a search for lower electronic states and Bader charges (96 atoms): 1,107 s on 8 vCPUs (Intel Xeon).", "the phases, bands and saddle relaxed again in r²SCAN, in our DFT code, with steps from PET-MAD (96 atoms): 1,032 s on 8 vCPUs (AMD EPYC).", "r²SCAN single points in our DFT code, with a search for lower electronic states (96 atoms): 383 s on 8 vCPUs (Intel Xeon).", "the phases, bands and saddle relaxed again in PBEsol, in our DFT code, with steps from PET-MAD (96 atoms): 1,113 s on 8 vCPUs (Intel Xeon).", "PBEsol single points in our DFT code, with a search for lower electronic states (96 atoms): 176 s on 8 vCPUs (AMD EPYC).", "the phases, bands and saddle relaxed again in LDA, in our DFT code, with steps from PET-MAD (96 atoms): 794 s on 8 vCPUs (Intel Xeon).", "LDA single points in our DFT code, with a search for lower electronic states (96 atoms): 384 s on 8 vCPUs (Intel Xeon).", "HSE06 single points in our DFT code, with a search for lower electronic states (96 atoms): 33 s on one H100."]}